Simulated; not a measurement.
{"formula": "ZrAgAu", "space_group": "P-6m2", "property": "optical response and colour of a metal", "method": {"name": "r²SCAN", "program": "dft", "known_error": "In our tests on 21 metals, its reflectance near 633 nm missed the measured one by 4 percentage points in the median, but by 19 to 28 in copper, TiN and AuAl₂, and in an earlier test by 38 in VN."}, "notes": ["The spectrum is that of independent particles, without local fields or spin–orbit coupling. The free electrons' damping isn't calculated, but taken as 0.1 eV. The transitions between bands are smeared by 0.1 eV, and their lifetimes, which would smooth peaks and dips, are left out.", "A reflectance is a flat surface's at normal incidence, and the colour is that of its mirror reflection in daylight. They and ε are means over polarisations. The film is free-standing and has that mean ε, and the sunlight is AM1.5G. The sphere is far smaller than the wavelength, and a value for a range is a mean over photon energy.", "r²SCAN puts the filled d bands of Ag and Au too high, so any transitions from them begin too low, in a true metal by some tenths of an eV.", "The lowest plasmon is taken as the first energy at which ε₁ rises through zero with an ε₂ under 2, or under 5 if that zero is sharp. The strongest peak of energy loss can lie far higher. Over 8 eV ε₁ often grazes zero, so the plasmon can be many eV wide, and another zero could have counted. Its energy hasn't been tested against measurement."], "structure": {"cell": {"a": 4.724, "c": 2.874}, "sites": [["Zr", "1a", 0, 0, 0], ["Ag", "1d", "1/3", "2/3", 0.5], ["Au", "1f", "2/3", "1/3", 0.5]], "relaxed_in": "r²SCAN", "starting_structure": "a calculated one from the Alexandria database"}, "values": {"unscreened_plasma_energy_of_free_electrons_eV": 5.32, "least_unscreened_plasma_energy_over_polarisations_eV": 4.84, "polarisation_of_plasmon_and_onset": "along c", "lowest_plasmon_eV": 11.96, "interband_onset_eV": null, "reflectance_percent": {"450 nm": 62, "550 nm": 62, "633 nm": 61, "650 nm": 59}, "permittivity_at_633_nm": {"ε1": -4.6, "ε2": 31}, "interband_ε2": {"0.5 eV": 27, "0.75 eV": 22, "1 eV": 31, "1.25 eV": 26, "1.5 eV": 34, "2 eV": 30, "3 eV": 9.0, "5 eV": 9.1}, "plasmonic_quality_−ε1/ε2_at_633_nm": 0.15, "colour_CIELAB": {"L*": 83, "a*": -1, "b*": 1, "C*": 1}, "sunlight_absorbed_by_an_opaque_piece_percent": 39, "daylight_through_a_10_nm_film_percent": 17, "width_of_hyperbolic_range_eV": 0.0, "absorption_of_a_small_sphere_in_water_um2_per_um3": {"400 to 700 nm": 15, "700 to 1350 nm": 5.2}, "mean_interband_ε2_from_800_to_2500_nm": 27}, "ground_state": {"method": "r²SCAN", "program": "dft", "energy_above_hull_meV_per_atom": 65, "magnetic_order": "none"}, "notes_on_the_results": {"notes": ["The free electrons' plasma energy is 5.32 eV (4.8 across c and 6.2 along c). The plasmon is given for light polarised along c, where the crystal conducts best. That polarisation's ε₁ first rises through zero at 0.83 eV, but with an ε₂ of 29 that is too damped to count as a plasmon. The lowest zero that is sharp, or has little loss, is the plasmon at 11.96 eV.", "Up to 8 eV, the mean ε₂ of the transitions between bands has local peaks of 34 at 1.5 eV and 11 at 5.2 eV. For light polarised along c, the ε₂ of the transitions between bands is already over 1 at 0.3 eV, the lowest energy that is looked at, so no onset is given. A clear window, in which it stays under 1 just above the plasmon, is looked for only where the plasmon lies under 5 eV.", "At 633 nm, by axis, ε is 1.4 + 23i across c and −17 + 48i along c. Depending on the polarisation, it reflects 55% across c and 73% along c, a contrast of 18 points.", "Between 0.5 and 5 eV, a small sphere of it in water absorbs with its most prominent peak at 3.68 eV, where its cross-section for each volume is 52 μm² per μm³ and ε is −5.8 + 5.2i for the polarisation that absorbs most. The sphere's plasmon needs ε₁ near −3.5 and a small ε₂.", "From 3.59 eV to 5.03 eV, ε₁ is negative for one polarisation and positive for another, and that is the widest of several such stretches. But to count as hyperbolic it has to be larger in size than ε₂ in both, and no such range is 0.05 eV wide. Within that stretch it comes nearest at 3.99 eV, where ε is 3.6 + 5.2i across c and −3.8 + 5.5i along c."]}, "run_times": {"this_property": ["r²SCAN single point with independent-particle optics (3 atoms, 1,215 k-points, 48 bands, k·p interpolation between the k-points): 51 s on 4 vCPUs (Intel Xeon)."]}}